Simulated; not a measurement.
{"formula": "Li2Ca2IrO6", "space_group": "C2/m", "property": "magnetic ground state among collinear orders", "method": {"name": "r²SCAN", "program": "dft", "known_error": "On insulators without a U in our tests, it told rightly whether a magnet has a net moment or is an antiferromagnet in 124 of 135, missed measured ordered moments by 0.4 μB on average, and gave an order to 9 of 22 that really have none. Its competing phases and elements may have used any of our builds. Put on one zero, their energies agreed within 0.13 meV per atom in nine of ten, but about one magnetic run in fifty ended in another state."}, "notes": ["The moments are spins alone, and a site's is that within a sphere whose radius is about 0.4 of its atom's shortest bond. That holds only a third to three quarters of a 4d or 5d ion's spin.", "A label such as O1 counts that element's sites, in the structure's order.", "The values with spin–orbit coupling rest on a further run, with no atom moved and the spins started along c. All the others leave it out.", "With spin–orbit coupling a gap in r²SCAN is usually too narrow, so it needn't be nearer the real one than the gap without.", "The magnetic orders were compared without spin–orbit coupling, which is strong on Ir, and can change which is lowest."], "caution": "Some of these results are doubtful; see the notes after them.", "values": {"magnetic_order": "antiferromagnetic", "kind_of_order_is_decided_in_this_method": true, "net_moment_μB_per_formula_unit": 0.0, "site_moments_μB": {"Ir": [1.2, -1.2], "O1": [0.17, -0.17], "O2": [0.18, -0.18]}, "with_spin_orbit": {"sizes_of_spin_moments_μB": {"Ir": 1.14, "O": 0.17}}, "without_it_on_the_same_k_points": {"sizes_of_spin_moments_μB": {"Ir": 1.2, "O": 0.17}}, "list_of_orders": [{"order": "the ground state's order (spins opposed in all of the Ir–Ir pairs at 5.13 Å, 2/3 at 5.70 Å and all at 6.71 Å)", "energy_meV_per_magnetic_atom": -13.9}, {"order": "spins opposed in all of the Ir–Ir pairs at 5.13 Å, 2/3 at 5.70 Å and none at 6.71 Å", "energy_meV_per_magnetic_atom": -11.0}, {"order": "spins opposed in none of the Ir–Ir pairs at 5.13 Å, 2/3 at 5.70 Å and none at 6.71 Å", "energy_meV_per_magnetic_atom": -10.4}, {"order": "spins opposed in none of the Ir–Ir pairs at 5.13 Å, 2/3 at 5.70 Å and all at 6.71 Å", "energy_meV_per_magnetic_atom": -8.6}, {"order": "parallel spins", "energy_meV_per_magnetic_atom": 0}]}, "structure": {"cell": {"a": 5.706, "b": 9.864, "c": 5.129, "beta": 103.7}, "sites": [["Li", "4g", 0, 0.1229, 0], ["Ca", "4h", 0, 0.3374, 0.5], ["Ir", "2c", 0, 0, 0.5], ["O", "4i", 0.223, 0, 0.2684], ["O", "8j", 0.1822, 0.1446, 0.7167]], "relaxed_in": "r²SCAN", "starting_structure": "a calculated one from the Alexandria database"}, "ground_state": {"method": "r²SCAN", "program": "dft", "energy_above_hull_meV_per_atom": 89}, "notes_on_the_results": {"notes": ["By their coarse meshes of k-points, the list's energies can be several meV off.", "Spins are opposed in all of the Ir–Ir pairs at 5.13 Å and in 2/3 at 5.70 Å.", "This is the lowest state found from seven collinear starts. The list's distances and energies, per Ir, are from rougher runs with fewer k-points, on the structure relaxed from parallel spins. With the full k-points, and relaxed only where that promised a gain, this state lies 13.9 meV per Ir below parallel spins. Relaxing this order promised next to no gain, so its structure is the one to which the parallel start relaxed. The list leaves out further states, from −3.6 up.", "Without a U, the gap in r²SCAN of a compound with moments on an open d shell can be several times too narrow."]}}